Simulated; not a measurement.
{"formula": "KRu4O8", "space_group": "I4/m", "property": "magnetic ground state among collinear orders", "method": {"name": "r²SCAN", "program": "dft", "known_error": "On oxides and halides that come out as metals without a U in our tests, it told rightly whether a magnet has a net moment or is an antiferromagnet in 25 of 44, and gave moments to 32 of 38 that have no magnetic order. Its competing phases and elements may have used one too. Put on one zero, their energies agreed within 0.13 meV per atom in nine of ten, but about one magnetic run in fifty ended in another state."}, "notes": ["The moments are spins alone, and a site's is that within a sphere whose radius is about 0.4 of its atom's shortest bond. That holds only a third to three quarters of a 4d or 5d ion's spin.", "A label such as O2 counts that element's sites, in the structure's order.", "Without a U, r²SCAN can turn an insulating oxide or halide with moments into a metal.", "r²SCAN can give a metal moments that are too large, or that the real one lacks, and can choose the wrong order."], "caution": "Some of these results are doubtful; see the notes after them.", "values": {"magnetic_order": "antiferromagnetic", "kind_of_order_is_decided_in_this_method": true, "net_moment_μB_per_formula_unit": 0.0, "site_moments_μB": {"Ru": [0.8, -0.8], "O2": [0.09, -0.09]}, "list_of_orders": [{"order": "the ground state's order (spins opposed in none of the Ru–Ru pairs at 3.02 Å and all at 3.48 Å)", "energy_meV_per_magnetic_atom": -54}, {"order": "spins opposed in half of the Ru–Ru pairs at 3.02 Å and half at 3.48 Å", "energy_meV_per_magnetic_atom": -40}, {"order": "spins opposed in all of the Ru–Ru pairs at 3.02 Å and all at 3.48 Å", "energy_meV_per_magnetic_atom": -39}, {"order": "no moments", "energy_meV_per_magnetic_atom": 0}]}, "structure": {"cell": {"a": 9.868, "c": 3.157}, "sites": [["K", "2a", 0, 0, 0], ["Ru", "8h", 0.1479, 0.331, 0], ["O", "8h", 0.0457, 0.6593, 0], ["O", "8h", 0.3017, 0.6497, 0]], "relaxed_in": "r²SCAN", "starting_structure": "a measured one from the Crystallography Open Database"}, "measured": ["Measurements find no magnetic order (a Pauli paramagnet; quoted by Pautrat and Kobayashi, arXiv:1201.6474, 2012)."], "ground_state": {"method": "r²SCAN", "program": "dft", "energy_above_hull_meV_per_atom": 0}, "notes_on_the_results": {"notes": ["By their coarse meshes of k-points, the list's energies can be several meV off.", "Spins are parallel out to 3.16 Å, and opposed in all of the Ru–Ru pairs at 3.51 Å and in none at 4.43 Å.", "This is the lowest state found from ten collinear starts. The list's distances and energies, per Ru, are from rougher runs with fewer k-points, on the structure relaxed from parallel spins. With the two compared states relaxed and with the full k-points, this state lies 65 meV per Ru below the state without moments. The list leaves out further states, from +34 up.", "By our own fit to the orders' energies, the couplings compete. So a non-collinear order, which this search leaves out, is likely to be lower.", "The ground state leaves out spin–orbit coupling, which is strong on Ru, and can change or remove the moments, and with them the order and any gap."]}}